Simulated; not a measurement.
{"formula": "K2Pd(NO3)4", "space_group": "P2_1/c", "property": "refractive index and optical absorption", "method": {"name": "r²SCAN by independent particles, moved to HSE06's gap, without excitons, local fields, phonons or spin–orbit coupling", "program": "dft", "known_error": "In our tests on 54 crystals with direct gaps over 1.2 eV, it missed the refractive index measured below the gap by 3% on average, while Abbe numbers were about a quarter too high, and absorption near the edge was often only half the measured."}, "notes": ["If this gap lies between the filled and the empty d levels of Pd, excitations within that shell can absorb light far below it.", "The onsets share the error of HSE06's gap. We have no test on such crystals, and in our tests on nine compounds of Pd, Pt or Ir without moments, none an oxide, fluoride or chloride, HSE06 missed the measured gap by 0.3 eV on average, either way.", "Coordinates of k are in the reciprocal axes of the conventional cell.", "The remaining notes are on the crystal's structure and ground state.", "In our tests on compounds of Rh, Ir, Pd, Pt or Au with oxygen or a halogen, the gap in r²SCAN was typically 30 to 50% narrower than HSE06's, which may itself be too wide."], "structure": {"cell": {"a": 7.904, "b": 15.42, "c": 9.651, "beta": 90.71}, "sites": [["K", "4e", 0.2324, 0.1608, 0.4883], ["K", "4e", 0.2543, 0.5946, 0.4494], ["Pd", "4e", 0.2631, 0.6228, 0.8165], ["N", "4e", 0.0576, 0.0441, 0.7469], ["N", "4e", 0.0995, 0.7278, 0.199], ["N", "4e", 0.4267, 0.1949, 0.7884], ["N", "4e", 0.4243, 0.0384, 0.2561], ["O", "4e", 0.0182, 0.5206, 0.6493], ["O", "4e", 0.0214, 0.5902, 0.848], ["O", "4e", 0.0462, 0.6528, 0.2035], ["O", "4e", 0.069, 0.7214, 0.6041], ["O", "4e", 0.2064, 0.0274, 0.7238], ["O", "4e", 0.1939, 0.748, 0.8045], ["O", "4e", 0.2795, 0.22, 0.7732], ["O", "4e", 0.3346, 0.0009, 0.3525], ["O", "4e", 0.4473, 0.001, 0.1454], ["O", "4e", 0.4921, 0.7011, 0.603], ["O", "4e", 0.4804, 0.1107, 0.2838], ["O", "4e", 0.4944, 0.1601, 0.6789]], "relaxed_in": "r²SCAN", "starting_structure": "a measured one from the Crystallography Open Database"}, "values": {"refractive_index_at_long_wavelengths": 1.62, "electronic_permittivity": 2.61, "refractive_index_at_589_nm": 1.65, "refractive_index_at_589_nm_by_polarisation": {"along c": 1.6, "along b": 1.66, "along a": 1.68}, "birefringence_at_long_wavelengths": 0.062, "birefringence_at_589_nm": 0.075, "abbe_number": 29, "onset_of_direct_absorption_at_1_per_μm_eV": 4.8, "onset_above_band_gap_eV": 0.69, "onset_of_direct_absorption_at_10_per_μm_eV": 4.93, "direct_absorption_at_589_nm_per_μm": 0, "efficiency_of_an_ideal_solar_cell_0.5_μm_thick_by_direct_absorption_percent": 0.0}, "ground_state": {"method": "r²SCAN", "program": "dft", "energy_above_hull_meV_per_atom": 0, "magnetic_order": "none"}, "notes_on_the_results": {"notes": ["Every transition is moved up by 1.69 eV, which makes the least direct gap 4.13 eV, as in HSE06. That is also its band gap, to within 0.02 eV.", "The transition across r²SCAN's least direct gap, at a point near k = (0.29, 0.08, −0.39), is forbidden or nearly so: its Kane energy 2|p|²/m is under 0.01 eV. The first transition at that point whose mean Kane energy is 1 eV or more lies 1.21 eV higher.", "Direct absorption that is under 1 per μm, but can still matter in a thick piece, begins at the least direct gap of 4.13 eV.", "Some polarisation reaches 1 per μm at 4.79 eV, and at 5.00 eV all of them do, a spread of 0.21 eV. The first polarisation lies at 4° from a and the last along c, 85° apart.", "Up to 11 eV, the mean ε₂, smoothed by 0.1 eV, has 5 peaks, of which the lowest in energy and the most prominent are 0.80 at 5.0 eV, 3.2 at 5.4 eV, 2.4 at 5.9 eV and 6.7 at 7.7 eV."]}, "run_times": {"this_property": ["HSE06 single point with band energies (76 atoms, 4 k-points, bands at 7 k-points): 91 s on 32 vCPUs (Intel Xeon).", "r²SCAN single point with independent-particle optics (76 atoms, 18 k-points, 518 bands, k·p interpolation between the k-points): 2.4 min on 16 vCPUs (Intel Xeon).", "r²SCAN single point with independent-particle optics (76 atoms, 18 k-points, 1 k-point for the optics, 130 empty bands): 2.5 min on 16 vCPUs (Intel Xeon).", "Together these used 2.1 vCPU-hours."]}}